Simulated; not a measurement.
{"formula": "Sr3ScTa2O9", "space_group": "P-3m1", "property": "Bader charges", "method": {"name": "r²SCAN, with Bader's analysis of the density", "program": "our DFT code", "known_error": "In our tests on over 100 crystals, our DFT code's and VASP's mean charges of an element differed by 0.01 e in the median, and by about 0.3 e at most, in perchlorates, where our DFT code's match a calculation with all the electrons."}, "notes": ["A Bader charge is not an oxidation state: in a salt it's usually smaller, and in an alloy it also counts how the atoms share the space.", "Our own script averages the atoms' charges, and gives any maximum of the density on a bond between two like atoms of a non-metal or metalloid to those atoms.", "Electrons between the atoms, as in an electride, count as an atom's unless the density has a maximum there.", "The values leave out spin–orbit coupling."], "values": {"mean_charges_e": {"Sr": 1.63, "Sc": 2.04, "Ta": 2.83, "O": -1.4}, "mean_basin_volumes_Å3": {"Sr": 16.7, "Sc": 8.0, "Ta": 9.2, "O": 13.5}}, "structure": {"cell": {"a": 5.718, "c": 6.999}, "sites": [["Sr", "1a", 0, 0, 0], ["Sr", "2d", "1/3", "2/3", 0.34], ["Sc", "1b", 0, 0, 0.5], ["Ta", "2d", "1/3", "2/3", 0.8314], ["O", "3e", 0.5, 0, 0], ["O", "6i", 0.1701, 0.8299, 0.6726]], "relaxed_in": "r²SCAN", "starting_structure": "a calculated one from the Alexandria database"}, "ground_state": {"method": "r²SCAN", "program": "our DFT code", "energy_above_hull_meV_per_atom": 41, "magnetic_order": "none"}, "notes_on_the_results": {"notes": ["The remaining notes are on the crystal's structure and ground state.", "The ground state's Fermi level lies about 0.6 eV above a gap of about 3.6 eV, with 1 electron between them for every 15 atoms."]}, "run_times": {"this_property": ["Our DFT code, r²SCAN single point with Bader charges (15 atoms, 525 k-points): 10 s on 16 vCPUs (AMD EPYC)."]}}